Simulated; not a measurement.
{"formula": "SnGeMoO6", "space_group": "P4_2nm", "property": "relaxed structure and formation energy", "method": {"name": "r²SCAN", "program": "dft", "known_error": "On oxides and halides in our tests, it missed measured formation enthalpies by 0.07 eV per atom and volumes by 1% on average. Its competing phases and elements may have used one too. Put on one zero, their energies agreed within 0.13 meV per atom in nine of ten, but about one magnetic run in fifty ended in another state."}, "notes": ["A learned potential took the relaxation's first steps, and DFT finished it. No distortion of lower symmetry was looked for, except any that an order of spins or orbitals brings, so the crystal may be unstable against one.", "The values with spin–orbit coupling rest on a further run, with no atom moved and the spins started along c. All the others leave it out.", "The hull is built from a list of measured and predicted phases of these elements, in the same method. Most of those were relaxed by a learned potential and then loosely by DFT, which in a few left the potential's cell as it was.", "In our tests the cohesive energies of 22 transition metals missed by 0.4 eV per atom on average, and a compound carries its elements' errors in proportion.", "A label such as O1 counts that element's sites, in the structure's order.", "Our list of phases has no other structure of this formula, so none was compared.", "Its gap is called direct or indirect in the zone of the magnetic cell, which is twice as large as the crystal's primitive cell and folds its bands.", "r²SCAN can choose the wrong magnetic order, or give one to a crystal that really has none."], "caution": "Some of these results are doubtful; see the notes after them.", "values": {"formation_energy_eV_per_atom": -1.848, "energy_above_hull_meV_per_atom": 84, "cohesive_energy_eV_per_atom": 5.16, "band_gap_eV": 0.52, "gap_is_direct": false, "least_direct_gap_eV": 0.6, "density_g_per_cm3": 6.46, "volume_Å3_per_atom": 10.95, "magnetic_order": "antiferromagnetic", "kind_of_order_is_decided_in_this_method": true, "net_moment_μB_per_formula_unit": 0.0, "formation_energy_with_spin_orbit_eV_per_atom": -1.845, "band_gap_with_spin_orbit_eV": 0.52, "dimensions_of_bonding": 3, "is_polar": true, "nearest_neighbours_Å": {"Ge–O": 1.9, "Mo–O": 2.0, "Sn–O": 2.04}, "neighbours": {"Sn": "6 O (2 at 2.04, 2 at 2.06 and 2 at 2.07 Å) [SnO₆ octahedron, angles 75 to 101°]", "Ge": "6 O (2 at 1.90, 2 at 1.91 and 2 at 1.93 Å) [GeO₆ octahedron, angles 80 to 99°]", "Mo": "6 O (2 at 2.00 and 4 at 2.04 Å) [MoO₆ octahedron, angles 74 to 102°]", "O1": "1 Ge at 1.90 Å, 1 Mo at 2.04 Å and 1 Sn at 2.04 Å", "O2": "1 Ge at 1.93 Å, 1 Mo at 2.00 Å and 1 Sn at 2.07 Å", "O3": "1 Ge at 1.91 Å, 1 Mo at 2.04 Å and 1 Sn at 2.06 Å"}, "shortest_distances_of_other_pairs_Å": {"Sn–Mo": 3.08, "Ge–Mo": 3.09, "Sn–Ge": 3.1}, "lowest_mixture_of_other_formulas": [{"formula": "GeO2", "space_group": "P4_2/mnm", "share_of_atoms": 0.333, "formation_energy_eV_per_atom": -1.818, "structure_is_from": "the Materials Project"}, {"formula": "MoO2", "space_group": "P2_1/c", "share_of_atoms": 0.333, "formation_energy_eV_per_atom": -2.11, "structure_is_from": "the Materials Project"}, {"formula": "SnO2", "space_group": "P4_2/mnm", "share_of_atoms": 0.333, "formation_energy_eV_per_atom": -1.869, "structure_is_from": "the Materials Project"}], "energy_above_that_mixture_meV_per_atom": 84}, "structure": {"cell": {"a": 4.611, "c": 9.27}, "sites": [["Sn", "2a", 0, 0, 0], ["Ge", "2a", 0, 0, 0.3343], ["Mo", "2a", 0, 0, 0.6681], ["O", "4c", 0.1869, 0.1869, 0.4921], ["O", "4c", 0.1931, 0.1931, 0.177], ["O", "4c", 0.2079, 0.2079, 0.832]], "relaxed_in": "r²SCAN", "before_relaxation": {"source": "a calculated one from the Alexandria database", "space_group": "P4_2nm", "cell": {"a": 4.684, "c": 9.413}, "sites": [["Sn", "2a", 0, 0, 0], ["Ge", "2a", 0, 0, 0.3352], ["Mo", "2a", 0, 0, 0.6686], ["O", "4c", 0.1874, 0.1874, 0.4919], ["O", "4c", 0.1916, 0.1916, 0.1769], ["O", "4c", 0.2082, 0.2082, 0.8331]]}}, "notes_on_the_results": {"notes": ["Through its 6 O, Sn shares edges with 1 Ge and 1 Mo, and corners with 4 Ge and 4 Mo. Through its 6 O, Ge shares edges with 1 Sn and 1 Mo, and corners with 4 Sn and 4 Mo. Through its 6 O, Mo shares edges with 1 Sn and 1 Ge, and corners with 4 Sn and 4 Ge.", "The formation energy is relative to grey Sn, diamond Ge, bcc Mo and O₂ molecules.", "In its magnetic order, a distortion strains the crystal by up to 0.6% and shifts atoms by up to 0.02 Å, which is averaged out in the structure that is given. Before that averaging, Mo has 6 O (2 at 2.00, 2 at 2.01 and 2 at 2.06 Å).", "Without a U, the gap in r²SCAN of a compound with moments on an open d shell can be several times too narrow."]}, "run_times": {"relaxation_and_ground_state": ["The learned potential PET-MAD, first guess at the structure, which DFT may not use (18 atoms): 11 s on 4 vCPUs (AMD EPYC).", "r²SCAN single point, 7 runs (18 atoms): from 12 s (100 k-points, light settings) to 35 s (192 k-points, spin-polarised) on 4 vCPUs (AMD EPYC), summing to 2.7 min.", "r²SCAN single point, 8 runs (spin-polarised): from 13 s (36 atoms, 75 k-points, light settings) to 51 s (36 atoms, 96 k-points) on 16 vCPUs (AMD EPYC), summing to 3.1 min.", "r²SCAN relaxation, 5 runs: from 11 s (18 atoms, 192 k-points, 3 steps) to 87 s (36 atoms, 60 k-points, spin-polarised, 11 steps) on 16 vCPUs (AMD EPYC), summing to 2.8 min.", "r²SCAN single point with band energies, 4 runs (36 atoms, spin-polarised): from 35 s (45 k-points, bands at 15 k-points) to 3.4 min (96 k-points, bands at 114 k-points) on 16 vCPUs (AMD EPYC), summing to 6.1 min.", "r²SCAN+SOC single point with band energies (36 atoms, 45 k-points, bands at 15 k-points): 5.7 min on 16 vCPUs (AMD EPYC).", "Together these used 4.9 vCPU-hours."]}}